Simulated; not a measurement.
{"formula": "Zr2FeNiSb2", "space_group": "R3m", "property": "relaxed structure and formation energy", "method": {"name": "r²SCAN", "program": "dft", "known_error": "On compounds other than oxides and halides in our tests, it missed measured formation enthalpies by 0.06 eV per atom and volumes by 1.6% on average. Its competing phases and elements may have used one too. Put on one zero, their energies agreed within 0.13 meV per atom in nine of ten, but about one magnetic run in fifty ended in another state."}, "notes": ["A learned potential took the relaxation's first steps, and DFT finished it. No distortion of lower symmetry was looked for, except any that an order of spins or orbitals brings, so the crystal may be unstable against one.", "The values with spin–orbit coupling rest on a further run, with no atom moved. All the others leave it out.", "The hull is built from a list of measured and predicted phases of these elements, in the same method. Most of those were relaxed by a learned potential and then loosely by DFT, which in a few left the potential's cell as it was.", "In our tests the cohesive energies of 22 transition metals missed by 0.4 eV per atom on average, and a compound carries its elements' errors in proportion.", "A label such as Zr1 counts that element's sites, in the structure's order.", "r²SCAN puts the magnetic metals Cr, Fe and Co too low in energy beside many of their compounds, so one that has been made can seem unstable, most of all where that element is among its competing phases. In our tests, the formation energies of CoSb, Co₂P, Zr₂Co, HfCo₂, FeGe, FeSi and Cr₃Si lay about 0.1 to 0.2 eV per atom above measured ones, but those of Pt's alloys with Cr or Fe (CrPt₃, FePt, FePt₃ and Fe₃Pt) lay about as far below."], "caution": "Some of these results are doubtful; see the notes after them.", "values": {"formation_energy_eV_per_atom": -0.678, "energy_above_hull_meV_per_atom": 0, "cohesive_energy_eV_per_atom": 4.98, "band_gap_eV": 1.01, "gap_is_direct": false, "least_direct_gap_eV": 1.17, "density_g_per_cm3": 7.93, "volume_Å3_per_atom": 18.85, "magnetic_order": "none", "formation_energy_with_spin_orbit_eV_per_atom": -0.676, "band_gap_with_spin_orbit_eV": 1.01, "least_direct_gap_with_spin_orbit_eV": 1.17, "dimensions_of_bonding": 3, "is_polar": true, "nearest_neighbours_Å": {"Zr–Fe": 2.52, "Fe–Sb": 2.61, "Ni–Sb": 2.65}, "neighbours": {"Zr1": "1 Fe at 2.52 Å, 3 Ni at 2.66 Å and 6 Sb (3 at 3.04 and 3 at 3.10 Å)", "Zr2": "3 Fe at 2.64 Å, 1 Ni at 2.70 Å and 6 Sb (3 at 2.99 and 3 at 3.06 Å)", "Fe": "4 Zr (1 at 2.52 and 3 at 2.64 Å) and 4 Sb (3 at 2.61 and 1 at 2.64 Å)", "Ni": "4 Sb (1 at 2.65 and 3 at 2.66 Å) and 4 Zr (3 at 2.66 and 1 at 2.70 Å)", "Sb1": "1 Fe at 2.64 Å, 3 Ni at 2.66 Å and 6 Zr (3 at 3.06 and 3 at 3.10 Å)", "Sb2": "3 Fe at 2.61 Å, 1 Ni at 2.65 Å and 6 Zr (3 at 2.99 and 3 at 3.04 Å)"}, "lowest_mixture_of_other_formulas": [{"formula": "Zr3Ni4Sb4", "space_group": "I-42m", "share_of_atoms": 0.458, "formation_energy_eV_per_atom": -0.731, "structure_is_from": "OQMD"}, {"formula": "Zr10Sb7", "space_group": "P-31m", "share_of_atoms": 0.236, "formation_energy_eV_per_atom": -0.831, "structure_is_from": "our own calculations"}, {"formula": "Fe", "share_of_atoms": 0.167}, {"formula": "ZrSb", "space_group": "Cmcm", "share_of_atoms": 0.139, "formation_energy_eV_per_atom": -0.814, "structure_is_from": "the Materials Project"}], "energy_above_that_mixture_meV_per_atom": -33}, "structure": {"cell": {"a": 4.32, "c": 20.992}, "sites": [["Zr", "3a", 0, 0, 0], ["Zr", "3a", 0, 0, 0.4947], ["Fe", "3a", 0, 0, 0.1198], ["Ni", "3a", 0, 0, 0.6233], ["Sb", "3a", 0, 0, 0.2454], ["Sb", "3a", 0, 0, 0.7497]], "relaxed_in": "r²SCAN", "before_relaxation": {"source": "a calculated one, made by putting other elements into a structure from the Materials Project or the Crystallography Open Database and relaxing it with the learned potential PET-OMat", "space_group": "R3m", "cell": {"a": 4.345, "c": 21.082}, "sites": [["Zr", "3a", 0, 0, 0], ["Zr", "3a", 0, 0, 0.4947], ["Fe", "3a", 0, 0, 0.1204], ["Ni", "3a", 0, 0, 0.6238], ["Sb", "3a", 0, 0, 0.245], ["Sb", "3a", 0, 0, 0.75]]}}, "notes_on_the_results": {"notes": ["The formation energy is relative to ω-Zr (lower in r²SCAN than its usual form), ferromagnetic bcc Fe, ferromagnetic fcc Ni and rhombohedral Sb.", "Another structure of this formula, one from OQMD in space group I-42d, lies 3 meV per atom below the crystal, which counts as a tie, and has nearly the same volume.", "No moments survive from a start with parallel spins.", "The band gap is indirect, from the zone-boundary point k = (0, 0.5, 1) to a point near k = (0.3, 0, 1.4). The least direct gap lies at the zone-boundary point k = (0, 0.5, 1). Here k is in the reciprocal axes of the conventional cell.", "Without spin–orbit coupling, a narrow gap in r²SCAN of a compound of Sb, Te, Hg or Tl can be too wide as well as too narrow."]}, "run_times": {"relaxation_and_ground_state": ["r²SCAN single point, 3 runs (6 atoms): from 6 s (64 k-points) to 16 s (108 k-points, spin-polarised) on 4 vCPUs (AMD EPYC), summing to 30 s.", "r²SCAN relaxation (6 atoms, 108 k-points, 5 steps): 11 s on 4 vCPUs (AMD EPYC).", "r²SCAN single point with band energies, 2 runs (6 atoms, 108 k-points): 7 s (bands at 16 k-points) and 11 s (bands at 69 k-points) on 4 vCPUs (AMD EPYC).", "r²SCAN+SOC single point with band energies (6 atoms, 64 k-points, bands at 11 k-points): 13 s on 4 vCPUs (AMD EPYC).", "Together these used 4.8 vCPU-minutes."]}}